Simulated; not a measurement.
{"formula": "K2MnF4", "space_group": "I4/mmm", "property": "phonon spectrum", "method": {"name": "harmonic phonons by finite displacements in r²SCAN+U", "program": "Our DFT code for the forces and phonopy 4.13 for the interpolation, with our own scripts for the force constants and sums", "known_error": "In our tests of r²SCAN, 11 of 136 crystals with a measured structure had an imaginary mode, and in 7 crystals whose lowest mode was at 20i to 73i cm⁻¹, VASP's lay within 9 cm⁻¹ of it."}, "notes": ["The force constants are from frozen waves at 8 distinct wavevectors, on a superlattice that is at least 11 Å across.", "Its magnetic state has less symmetry than its space group, as has any distortion that comes with it, which can split modes, and where it makes two kinds of one named point, the softer is listed.", "The LO–TO splitting is from Born charges and ε∞ found by perturbation theory in our DFT code with PBEsol+U, on the crystal as relaxed in PBEsol+U, with a U of 3.9 eV on Mn, so the longitudinal modes and the highest frequency are less sure than the rest.", "The optical frequencies at Γ are without the shift of the longitudinal modes.", "The zone's boundary is listed only where a wave doubles the cell.", "The dispersion's lines are in the reciprocal axes of the conventional cell, and run from Γ up to the wave that doubles the primitive cell. A point with * is interpolated, which is least sure for the lowest branches, and can make a real mode imaginary. At ζ = 0 the longitudinal modes have their shift for that direction. The moments make some equivalent directions unlike. Each line is only one of those, and its indices don't say which.", "A negative frequency is an imaginary one.", "Wavevectors q are in the reciprocal axes of the conventional cell.", "The remaining notes are on the crystal's structure and ground state.", "In our tests on five chlorides and bromides, the gap in r²SCAN with a U was up to 1.5 eV too narrow. We have tested no fluoride, whose gap may be several eV too narrow.", "r²SCAN+U can choose the wrong magnetic order, or give one to a crystal that really has none."], "caution": "Some of these results are doubtful; see the notes after them.", "structure": {"cell": {"a": 4.176, "c": 13.204}, "sites": [["K", "4e", 0, 0, 0.3546], ["Mn", "2a", 0, 0, 0], ["F", "4c", 0, 0.5, 0], ["F", "4e", 0, 0, 0.1597]], "relaxed_in": "r²SCAN+U (U = 1.7 eV on Mn)", "starting_structure": "a calculated one from the Materials Project"}, "values": {"has_imaginary_modes": true, "most_imaginary_frequency_cm-1": -24, "most_imaginary_at": "q = (1/2, 1/2, 0)", "highest_frequency_cm-1": 506, "optical_frequencies_at_gamma_cm-1": [82, 82, 87, 87, 125, 125, 128, 128, 146, 161, 179, 179, 181, 237, 345, 352, 436, 436], "highest_longitudinal_frequency_at_gamma_cm-1": 492, "frequencies_at_zone_boundary_cm-1": {"q = (1/2, 1/2, 0)": [-24, 38, 52, 77, 86, 104, 115, 126, 130, 149, 160, 174, 198, 208, 230, 281, 283, 297, 350, 350, 506], "q = (0, 0, 1)": [43, 43, 77, 77, 89, 89, 109, 109, 113, 135, 135, 146, 148, 154, 180, 180, 259, 394, 410, 436, 436], "q = (1/2, 0, 1/2)": [62, 71, 81, 81, 83, 113, 118, 119, 134, 152, 154, 157, 158, 179, 212, 223, 302, 306, 361, 434, 467]}, "dispersion_cm-1": {"(ζ, 0, 0)": {"ζ = 0": [0, 0, 0, 82, 87, 87, 118, 125, 125, 128, 139, 146, 161, 179, 181, 237, 249, 345, 352, 436, 492], "ζ = 1/4*": [44, 49, 81, 82, 85, 92, 107, 124, 125, 136, 154, 154, 175, 185, 193, 230, 257, 337, 347, 436, 484], "ζ = 1/2*": [56, 71, 81, 82, 91, 110, 118, 120, 127, 149, 157, 158, 159, 186, 206, 224, 289, 322, 357, 434, 467], "ζ = 3/4*": [62, 65, 78, 87, 89, 94, 111, 116, 128, 141, 148, 149, 154, 174, 176, 242, 249, 328, 383, 436, 477], "ζ = 1": [43, 43, 77, 77, 89, 89, 109, 109, 113, 135, 135, 146, 148, 154, 180, 180, 259, 394, 410, 436, 436]}, "(ζ, ζ, 0)": {"ζ = 0": [0, 0, 0, 82, 87, 87, 118, 125, 125, 128, 139, 146, 161, 179, 181, 237, 249, 345, 352, 436, 492], "ζ = 1/8*": [33, 45, 64, 84, 85, 87, 115, 119, 128, 129, 142, 164, 165, 184, 189, 234, 250, 343, 346, 426, 497], "ζ = 1/4*": [52, 68, 68, 91, 92, 96, 107, 114, 118, 135, 170, 171, 187, 190, 221, 223, 255, 327, 348, 400, 504], "ζ = 3/8*": [33, 48, 65, 87, 89, 100, 110, 118, 127, 142, 170, 173, 203, 207, 219, 261, 267, 311, 349, 368, 506], "ζ = 1/2": [-24, 38, 52, 77, 86, 104, 115, 126, 130, 149, 160, 174, 198, 208, 230, 281, 283, 297, 350, 350, 506]}, "(0, 0, ζ)": {"ζ = 0": [0, 0, 0, 82, 82, 87, 87, 125, 125, 128, 128, 146, 179, 179, 181, 192, 251, 352, 436, 436, 438], "ζ = 1/4*": [15, 15, 34, 83, 83, 86, 86, 121, 121, 131, 131, 146, 177, 179, 179, 188, 253, 356, 436, 436, 436], "ζ = 1/2*": [28, 28, 67, 82, 82, 86, 86, 116, 116, 133, 133, 146, 167, 177, 180, 180, 256, 368, 429, 436, 436], "ζ = 3/4*": [39, 39, 79, 79, 88, 88, 96, 111, 111, 134, 134, 146, 158, 160, 180, 180, 258, 384, 419, 436, 436], "ζ = 1": [43, 43, 77, 77, 89, 89, 109, 109, 113, 135, 135, 146, 148, 154, 180, 180, 259, 394, 410, 436, 436]}}, "density_of_states": {"bin_width_cm-1": 40, "percent_of_modes": [2, 12, 23, 17, 12, 9, 4, 5, 5, 4, 3, 1, 4], "percent_imaginary": 0.1}, "mean_frequency_cm-1": null, "zero_point_energy_meV_per_atom": null, "vibrational_entropy_J_per_K_mol_atoms": null, "isochoric_heat_capacity_J_per_K_mol_atoms": null}, "ground_state": {"method": "r²SCAN+U", "program": "our DFT code", "energy_above_hull_meV_per_atom": 1, "magnetic_order": "antiferromagnetic"}, "notes_on_the_results": {"notes": ["There are imaginary modes at 2 of the 8 wavevectors that were calculated. The lowest calculated mode is 24i cm⁻¹ at q = (1/2, 1/2, 0). It has 85% of its kinetic energy on F and 15% on K. F moves furthest. So the crystal would probably distort at 0 K, unless zero-point motion prevents it. Heat can make such a structure stable, which harmonic phonons can't show.", "The sums over the modes don't count as values, since they need every mode to be real. With every imaginary mode, which is 0.1% of all, taken as a real one of the same size, the sums over the zone give a mean frequency of 187 cm⁻¹, a zero-point energy of 34.7 meV per atom, and at 298 K an entropy of 33.6 and a heat capacity of 22.9 J/(K·mol of atoms).", "The forces are those of its calculated antiferromagnetic order at 0 K.", "The remaining notes are on the crystal's structure and ground state.", "Learned potentials relaxed some other structures of this formula and put them higher, and DFT didn't calculate them, so one may still be lower."]}, "run_times": {"this_property": ["Our DFT code, r²SCAN+U single point (14 atoms, 48 k-points, spin-polarised): 19 s on 4 vCPUs (AMD EPYC).", "Our DFT code, r²SCAN+U single point, 51 runs (spin-polarised): from 5 s (14 atoms, 48 k-points) to 26 s (28 atoms, 24 k-points) on 16 vCPUs (AMD EPYC), summing to 13 min.", "Our DFT code, PBEsol+U single point, 2 runs (14 atoms, spin-polarised): 8 s (36 k-points) and 19 s (200 k-points) on 4 vCPUs (AMD EPYC).", "Our DFT code, PBEsol+U relaxation (14 atoms, 36 k-points, spin-polarised, 5 steps): 17 s on 4 vCPUs (AMD EPYC).", "Our DFT code, PBEsol+U single point with band energies, 2 runs (14 atoms, 200 k-points, spin-polarised): 8 s (bands at 18 k-points) and 16 s (bands at 77 k-points) on 16 vCPUs (AMD EPYC).", "Our DFT code, PBEsol+U DFPT permittivity and Born charges with their ground state (14 atoms, 36 k-points, further k-points of its own for the field's response, spin-polarised): 16 s on 16 vCPUs (AMD EPYC).", "phonopy, phonon spectrum and thermal properties from given force constants (7 atoms): 2 s on 4 vCPUs (AMD EPYC).", "phonopy, phonon density of states from given force constants (7 atoms): 2 s on 4 vCPUs (AMD EPYC).", "phonopy, phonon dispersion from given force constants (7 atoms): 2 s on 4 vCPUs (AMD EPYC).", "Together these used 3.7 vCPU-hours."]}}